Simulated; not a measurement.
{"formula": "Ir2HfGa", "space_group": "I4/mmm", "property": "relaxed structure and formation energy", "method": {"name": "r²SCAN", "program": "our DFT code", "known_error": "On alloys and other crystals with few anions or none in our tests, it missed measured formation enthalpies by 0.05 eV per atom and volumes by 1.5% on average. Its competing phases and elements may have used one too. Put on one zero, their energies agreed within 0.13 meV per atom in nine of ten, but about one magnetic run in fifty ended in another state."}, "notes": ["A learned potential took the relaxation's first steps, and DFT finished it. No distortion of lower symmetry was looked for, except any that an order of spins or orbitals brings, so the crystal may be unstable against one.", "The values with spin–orbit coupling rest on a further run, with no atom moved. All the others leave it out. In our tests on six compounds, our DFT code and VASP differed by 0.01 eV per atom on average in the coupling's effect on the formation energy.", "The hull is built from a list of measured and predicted phases of these elements, in the same method. Most of those were relaxed by a learned potential and then loosely by DFT, which in a few left the potential's cell as it was.", "In our tests the cohesive energies of 22 transition metals missed by 0.4 eV per atom on average, and a compound carries its elements' errors in proportion.", "The states at the Fermi level are averaged over about 0.1 eV.", "The formation energy is relative to fcc Ir, hcp Hf and α-Ga."], "values": {"formation_energy_eV_per_atom": -0.88, "energy_above_hull_meV_per_atom": 0, "cohesive_energy_eV_per_atom": 6.74, "band_gap_eV": 0.0, "states_at_fermi_level_per_eV_per_atom": 0.2, "unenhanced_sommerfeld_coefficient_mJ_per_K2_per_mol_of_atoms": 0.48, "density_g_per_cm3": 16.86, "volume_Å3_per_atom": 15.58, "magnetic_order": "none", "formation_energy_with_spin_orbit_eV_per_atom": -0.864, "band_gap_with_spin_orbit_eV": 0.0, "states_at_fermi_level_with_spin_orbit_per_eV_per_atom": 0.22, "dimensions_of_bonding": 3, "is_polar": false, "nearest_neighbours_Å": {"Ir–Ga": 2.75, "Ir–Hf": 2.75}, "neighbours": {"Ir": "4 Hf at 2.75 Å, 4 Ga at 2.75 Å and 4 Ir at 2.96 Å [cuboctahedron]", "Hf": "8 Ir at 2.75 Å and 4 Ga at 2.96 Å [cuboctahedron]", "Ga": "8 Ir at 2.75 Å and 4 Hf at 2.96 Å [cuboctahedron]"}, "lowest_mixture_of_other_formulas": [{"formula": "Hf2Ir5Ga", "space_group": "Pbam", "share_of_atoms": 0.556, "formation_energy_eV_per_atom": -0.9, "structure_is_by_analogy": true}, {"formula": "HfIrGa", "space_group": "P-62m", "share_of_atoms": 0.333, "formation_energy_eV_per_atom": -0.924, "structure_is_by_analogy": true}, {"formula": "Ir3Ga5", "space_group": "P-4n2", "share_of_atoms": 0.111, "formation_energy_eV_per_atom": -0.517, "structure_is_from": "the Materials Project"}], "energy_above_that_mixture_meV_per_atom": -15}, "structure": {"cell": {"a": 4.189, "c": 7.102}, "sites": [["Ir", "4d", 0, 0.5, 0.25], ["Hf", "2a", 0, 0, 0], ["Ga", "2b", 0, 0, 0.5]], "relaxed_in": "r²SCAN", "before_relaxation": {"source": "a calculated one from the Open Quantum Materials Database", "space_group": "I4/mmm", "cell": {"a": 4.21, "c": 7.165}, "sites": [["Ir", "4d", 0, 0.5, 0.25], ["Hf", "2a", 0, 0, 0], ["Ga", "2b", 0, 0, 0.5]]}}, "notes_on_the_results": {"notes": ["Learned potentials relaxed some other structures of this formula and put them higher, and DFT didn't calculate them. The nearest is in space group Fm-3m, and is estimated to lie about 85 meV per atom higher.", "The relaxed crystal is itself among the listed phases, one from OQMD.", "No lower state came from starting with parallel spins."]}, "run_times": {"relaxation_and_ground_state": ["The learned potential PET-MAD, first guess at the structure, which DFT may not use (4 atoms): 12 s on 4 vCPUs (AMD EPYC).", "Our DFT code, r²SCAN single point, 4 runs (4 atoms): from 7 s (144 k-points, spin-polarised) to 13 s (600 k-points, spin-polarised, light settings) on 4 vCPUs (AMD EPYC), summing to 36 s.", "Our DFT code, r²SCAN relaxation (4 atoms, 600 k-points, 5 steps): 10 s on 4 vCPUs (AMD EPYC).", "Our DFT code, r²SCAN relaxation (4 atoms, 3,456 k-points, 5 steps): 19 s on 16 vCPUs (AMD EPYC).", "Our DFT code, r²SCAN single point with band energies (4 atoms, 800 k-points, bands at 301 k-points): 20 s on 4 vCPUs (AMD EPYC).", "Our DFT code, r²SCAN single point with density of states (4 atoms, 14×14×14 k-mesh): 15 s on 4 vCPUs (AMD EPYC).", "Our DFT code, r²SCAN+SOC single point with density of states (4 atoms, 14×14×14 k-mesh): 13 s on 16 vCPUs (AMD EPYC).", "Together these used 15 vCPU-minutes."]}}